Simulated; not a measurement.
{"formula": "Ag3TeI", "space_group": "R3", "property": "spin–orbit splittings at the band edges", "method": {"name": "r²SCAN with spin–orbit coupling", "program": "dft", "known_error": "In our tests on 11 semiconductors with no atom heavier than tellurium, r²SCAN's split-off energies were typically 5% under the measured ones (in Carrier and Wei, arXiv:cond-mat/0403409), while its gaps are usually too narrow, and its spin splittings have had only one test against measurement (Sakano et al., arXiv:1205.3005)."}, "notes": ["The bands, and so the gap, were made self-consistent with spin–orbit coupling, with no atom moved.", "Coordinates of k are in the reciprocal axes of the conventional cell.", "The remaining notes are on the crystal's structure and ground state.", "r²SCAN+rVV10 puts Cu's and Ag's filled d levels too high, so such a compound's gap is typically 0.6 to 1.1 eV too narrow, and can close.", "With spin–orbit coupling a gap in r²SCAN+rVV10 is usually too narrow, so it needn't be nearer the real one than the gap without."], "structure": {"cell": {"a": 7.179, "c": 8.813}, "sites": [["Ag", "9b", 0.027, 0.2463, 0], ["Te", "3a", 0, 0, 0.2586], ["I", "3a", 0, 0, 0.6949]], "relaxed_in": "r²SCAN+rVV10", "starting_structure": "a calculated one, made by putting other elements into a structure from the Materials Project or the Crystallography Open Database and relaxing it with the learned potential PET-OMat"}, "values": {"r²SCAN_gap_without_the_coupling_eV": 1.21, "r²SCAN_gap_with_the_coupling_eV": 1.02, "valence_top_at": "near k = (0.01, 0.1, 0)", "conduction_bottom_at": "near k = (0.02, 0.02, 0)", "valence_spin_splitting_meV": 240, "conduction_spin_splitting_meV": 47, "conduction_spin_splitting_coefficient_α_eV_Å": 0.67}, "ground_state": {"method": "r²SCAN+rVV10", "program": "dft", "energy_above_hull_meV_per_atom": 24, "magnetic_order": "none"}, "notes_on_the_results": {"notes": ["Without the coupling, neither edge is a threefold level that lies clear of the other bands, so no split-off energy is given.", "Spins at the valence edge: the next level's spin isn't opposed to the edge's. The edge and the nearest level with an opposed spin lie 237 meV apart. The edge lies 0.111 Å⁻¹ from Γ, where time reversal makes them meet, and 130 meV higher than the band there. At Γ another level lies only 4.4 meV away, so no one linear coefficient describes it. In the directions that were tried, a step of 0.004 Å⁻¹ parts the two levels nearest the gap as an α of up to 0.48 eV Å would, which doesn't count.", "Spins at the conduction edge: the band's two branches lie 47 meV apart. The edge lies 0.036 Å⁻¹ from Γ, where time reversal makes them meet, and 15 meV lower than the band there. Near Γ they part by 2αk, with a linear coefficient α of 0.67 eV Å across [0 0 1] and 0.09 along it. The spins circle round the point at right angles to k, in Rashba's pattern. Their component along any one axis makes up at most 50% of their squared length, with each direction of k weighted by its splitting squared. Rashba's pattern makes up 94% of the spins' squared length, with the same weights.", "The remaining notes are on the crystal's structure and ground state.", "Another structure of this formula, one from Alexandria in space group Pmmn, lies 20 meV per atom below the crystal."]}, "run_times": {"this_property": ["r²SCAN single point, 2 runs (5 atoms): 7 s (81 k-points) and 18 s (320 k-points) on 4 vCPUs (Intel Xeon).", "r²SCAN single point with band energies, 4 runs (5 atoms, 81 k-points): from 7 s (bands at 15 k-points) to 19 s (bands at 79 k-points) on 4 vCPUs (Intel Xeon), summing to 46 s.", "r²SCAN+SOC single point with band energies (5 atoms, 81 k-points, with a search for the band edges over many further k-points): 15 s on 16 vCPUs (Intel Xeon).", "Together these used 8.7 vCPU-minutes."]}}